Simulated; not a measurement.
{"formula": "ScMgPt2Al2", "space_group": "P-3m1", "property": "relaxed structure and formation energy", "method": {"name": "r²SCAN", "program": "our DFT code", "known_error": "On alloys and other crystals with few anions or none in our tests, it missed measured formation enthalpies by 0.05 eV per atom and volumes by 1.5% on average. Its competing phases and elements may have used any of our builds. Put on one zero, their energies agreed within 0.13 meV per atom in nine of ten, but about one magnetic run in fifty ended in another state."}, "notes": ["A learned potential took the relaxation's first steps, and DFT finished it. No distortion of lower symmetry was looked for, except any that an order of spins or orbitals brings, so the crystal may be unstable against one.", "The values with spin–orbit coupling rest on a further run, with no atom moved. All the others leave it out. In our tests on six compounds, our DFT code and VASP differed by 0.01 eV per atom on average in the coupling's effect on the formation energy.", "The hull is built from a list of measured and predicted phases of these elements, in the same method. Most of those were relaxed by a learned potential and then loosely by DFT, which in a few left the potential's cell as it was.", "In our tests the cohesive energies of 22 transition metals missed by 0.4 eV per atom on average, and a compound carries its elements' errors in proportion.", "The states at the Fermi level are averaged over about 0.1 eV.", "The formation energy is relative to hcp Sc (ferromagnetic in r²SCAN, unlike the real metal; the moments lower that metal by about 40 meV per Sc atom), hcp Mg, fcc Pt and fcc Al.", "Our list of phases has no other structure of this formula, so none was compared."], "structure": {"cell": {"a": 4.383, "c": 5.995}, "sites": [["Sc", "1a", 0, 0, 0], ["Mg", "1b", 0, 0, 0.5], ["Pt", "2d", "1/3", "2/3", 0.2581], ["Al", "2d", "1/3", "2/3", 0.7215]], "relaxed_in": "r²SCAN", "before_relaxation": {"source": "a calculated one from the Alexandria database", "space_group": "P-3m1", "cell": {"a": 4.416, "c": 5.98}, "sites": [["Sc", "1a", 0, 0, 0], ["Mg", "1b", 0, 0, 0.5], ["Pt", "2d", "1/3", "2/3", 0.255], ["Al", "2d", "1/3", "2/3", 0.7276]]}}, "values": {"formation_energy_eV_per_atom": -1.01, "energy_above_hull_meV_per_atom": 65, "cohesive_energy_eV_per_atom": 5.06, "band_gap_eV": 0.0, "states_at_fermi_level_per_eV_per_atom": 0.44, "unenhanced_sommerfeld_coefficient_mJ_per_K2_per_mol_of_atoms": 1.04, "density_g_per_cm3": 8.55, "volume_Å3_per_atom": 16.62, "magnetic_order": "none", "formation_energy_with_spin_orbit_eV_per_atom": -0.999, "band_gap_with_spin_orbit_eV": 0.0, "states_at_fermi_level_with_spin_orbit_per_eV_per_atom": 0.43, "dimensions_of_bonding": 3, "is_polar": false, "nearest_neighbours_Å": {"Pt–Al": 2.53, "Mg–Al": 2.86, "Sc–Pt": 2.97}, "neighbours": {"Sc": "6 Pt at 2.97 Å, 2 Mg at 3.00 Å and 6 Al at 3.03 Å", "Mg": "6 Al at 2.86 Å, 6 Pt at 2.92 Å and 2 Sc at 3.00 Å", "Pt": "5 Al (3 at 2.53, 1 at 2.78 and 1 at 3.22 Å), 3 Mg at 2.92 Å and 3 Sc at 2.97 Å", "Al": "5 Pt (3 at 2.53, 1 at 2.78 and 1 at 3.22 Å), 3 Mg at 2.86 Å and 3 Sc at 3.03 Å"}, "shortest_distances_of_other_pairs_Å": {"Al–Al": 3.67, "Pt–Pt": 3.85}, "lowest_mixture_of_other_formulas": [{"formula": "MgPtAl", "space_group": "Pnma", "share_of_atoms": 0.5, "formation_energy_eV_per_atom": -0.919, "structure_is_by_analogy": true}, {"formula": "ScPtAl", "space_group": "Pnma", "share_of_atoms": 0.5, "formation_energy_eV_per_atom": -1.232, "structure_is_by_analogy": true}], "energy_above_that_mixture_meV_per_atom": 65}, "notes_on_the_results": {"notes": ["No lower state came from starting with parallel or opposed spins."]}, "run_times": {"relaxation_and_ground_state": ["The learned potential PET-MAD, first guess at the structure, which DFT may not use (6 atoms): 7 s on 4 vCPUs (AMD EPYC).", "Our DFT code, r²SCAN single point, 7 runs: from 7 s (6 atoms, 108 k-points, spin-polarised) to 18 s (12 atoms, 192 k-points, spin-polarised, light settings) on 4 vCPUs (Intel Xeon), summing to 77 s.", "Our DFT code, r²SCAN single point, 2 runs (12 atoms, 192 k-points, spin-polarised, light settings): 13 to 14 s each on 16 vCPUs (Intel Xeon).", "Our DFT code, r²SCAN relaxation (6 atoms, 525 k-points, 6 steps): 17 s on 4 vCPUs (Intel Xeon).", "Our DFT code, r²SCAN single point with band energies (6 atoms, 486 k-points, bands at 231 k-points): 11 s on 4 vCPUs (Intel Xeon).", "Our DFT code, r²SCAN single point with density of states (6 atoms, 240 k-points, 1,920-point k-mesh for the density of states): 9 s on 4 vCPUs (Intel Xeon).", "Our DFT code, r²SCAN+SOC single point with density of states (6 atoms, 240 k-points, 1,920-point k-mesh for the density of states): 12 s on 16 vCPUs (Intel Xeon).", "Together these used 18 vCPU-minutes."]}}